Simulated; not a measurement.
{"formula": "CdO", "space_group": "I4/mcm", "property": "electric field gradients and quadrupole couplings", "method": {"name": "r²SCAN", "program": "dft", "known_error": "In our tests on 74 crystals, 83 quadrupole couplings of various elements lay typically 10% from the measured ones, and within 25% four times in five, though small ones can be far off."}, "notes": ["The gradients are for atoms at rest. Vzz is the tensor's principal value of largest size. A coupling is the size of eQVzz/h, for the isotope's tabulated quadrupole moment Q (Stone, IAEA, INDC(NDS)-0833, 2021).", "The remaining notes are on the crystal's structure and ground state.", "The gap of an oxide of Zn, Cd, In or tetravalent Sn in r²SCAN is often half the real one."], "caution": "Some of these results are doubtful; see the notes after them.", "values": {"sites": {"Cd": {"Vzz_1e21_V_per_m2": 9.64, "asymmetry": 0.91}, "O": {"Vzz_1e21_V_per_m2": 2.03, "asymmetry": 0.76, "Vzz_axis": "at right angles to c (towards a neighbouring Cd)", "isotope": "17O", "quadrupole_coupling_size_MHz": 1.26, "highest_NQR_line_MHz": 0.346}}}, "structure": {"cell": {"a": 7.647, "c": 4.698}, "sites": [["Cd", "8h", 0.1504, 0.6504, 0], ["O", "8h", 0.3531, 0.8531, 0]], "relaxed_in": "r²SCAN", "starting_structure": "a calculated one from the Alexandria database"}, "ground_state": {"method": "r²SCAN", "program": "dft", "energy_above_hull_meV_per_atom": 110, "magnetic_order": "none"}, "notes_on_the_results": {"notes": ["By Löwdin's projections, O's p orbital along the axis of Vzz holds 1.74 electrons, and the two across it 1.79 each on average. These counts move charge from anions to cations, so they compare only between sites with like neighbours, and to about 0.03 electron. In our tests an imbalance of under 0.2 electron followed the gradient poorly.", "Where the asymmetry is near 1, Vzz's sign and axis say little.", "The remaining notes are on the crystal's structure and ground state.", "The crystal lies 110 meV per atom above another structure of this formula, a measured one (COD 9006671) in space group Fm-3m."]}, "run_times": {"this_property": ["r²SCAN single point with electric field gradients (8 atoms, 320 k-points): 8 s on 4 vCPUs (AMD EPYC).", "r²SCAN single point (8 atoms, 320 k-points): 9 s on 4 vCPUs (AMD EPYC).", "Together these used 68 vCPU-seconds."]}}